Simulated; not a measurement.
{"formula": "Ce2N2Se", "space_group": "P6_3/mmc", "property": "spin–orbit splittings at the band edges", "method": {"name": "r²SCAN with spin–orbit coupling", "program": "dft", "known_error": "In our tests on 11 semiconductors with no atom heavier than tellurium, r²SCAN's split-off energies were typically 5% under the measured ones (in Carrier and Wei, arXiv:cond-mat/0403409), while its gaps are usually too narrow, and its spin splittings have had only one test against measurement (Sakano et al., arXiv:1205.3005)."}, "notes": ["The bands, and so the gap, were made self-consistent with spin–orbit coupling, with no atom moved.", "The crystal has an inversion, which with time reversal keeps every level twofold, so no band's spins are split."], "values": {"r²SCAN_gap_without_the_coupling_eV": 1.09, "r²SCAN_gap_with_the_coupling_eV": 1.06, "valence_top_at": "K", "conduction_bottom_at": "Γ", "valence_spin_splitting_meV": 0, "valence_spin_splitting_coefficient_α_eV_Å": 0, "conduction_spin_splitting_meV": 0, "conduction_spin_splitting_coefficient_α_eV_Å": 0}, "structure": {"cell": {"a": 3.921, "c": 14.096}, "sites": [["Ce", "4f", "1/3", "2/3", 0.1006], ["N", "4f", "1/3", "2/3", 0.5622], ["Se", "2b", 0, 0, 0.25]], "relaxed_in": "r²SCAN", "starting_structure": "a calculated one from the Alexandria database"}, "ground_state": {"method": "r²SCAN", "program": "dft", "energy_above_hull_meV_per_atom": 10, "magnetic_order": "none"}, "notes_on_the_results": {"notes": ["Without the coupling, neither edge is a threefold level that lies clear of the other bands, so no split-off energy is given.", "The remaining notes are on the crystal's structure and ground state.", "The crystal lies 10 meV per atom above another structure of this formula, one from the Materials Project in space group P-3m1.", "At its size, the gap in r²SCAN is typically 20 to 40% too narrow, by our tests, and can be under half the real one."]}, "run_times": {"this_property": ["r²SCAN+SOC single point with band energies (10 atoms, 72 k-points, with a search for the band edges over many further k-points): 9 s on 16 vCPUs (Intel Xeon)."]}}